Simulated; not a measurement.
{"formula": "CdAl4As4S", "space_group": "R3m", "property": "surface energy and band edges", "of": {"face": "(0 0 0 1)", "terminations": ["half a plane of Cd, with S at 1.10 Å beneath it as cut", "half a plane of Cd, with As at 2.58 Å beneath it as cut"]}, "method": {"name": "r²SCAN on a slab", "program": "dft"}, "notes": ["The cut leaves half of one plane on each side, and a face that ends in a whole plane can have very different values.", "The cut breaks 10.7 Cd–S (2.57 Å) and 3.6 Cd–As (2.58 Å) bonds per nm², for the two new faces together.", "The slab's two sides differ, so its energy and stress are their means, and any pair of numbers is in the order of the terminations.", "The slab is bare and stoichiometric. A learned potential (PET-OMat) chose its cut.", "The remaining notes are on the crystal's structure and ground state.", "The gap in r²SCAN is typically 20 to 30% too narrow, by our tests."], "caution": "Some of these results are doubtful; see the notes after them.", "structure": {"cell": {"a": 4.029, "c": 49.662}, "sites": [["Cd", "3a", 0, 0, 0], ["Al", "3a", 0, 0, 0.1995], ["Al", "3a", 0, 0, 0.4012], ["Al", "3a", 0, 0, 0.5988], ["Al", "3a", 0, 0, 0.8002], ["As", "3a", 0, 0, 0.1498], ["As", "3a", 0, 0, 0.549], ["As", "3a", 0, 0, 0.7505], ["As", "3a", 0, 0, 0.948], ["S", "3a", 0, 0, 0.3555]], "relaxed_in": "r²SCAN", "starting_structure": "a calculated one, made by putting other elements into a structure from the Materials Project or the Crystallography Open Database and relaxing it with the learned potential PET-OMat", "slab": {"atoms": 40, "thickness_A": 33.1, "surface_cell": {"a": 4.03, "b": 6.98, "gamma": 90.0}}}, "values": {"mean_surface_energy_J_per_m2": null, "ionisation_energy_eV": null, "electron_affinity_eV": null}, "ground_state": {"method": "r²SCAN", "program": "dft", "energy_above_hull_meV_per_atom": 0, "magnetic_order": "none"}, "notes_on_the_results": {"notes": ["As cut, the slab has an electric field inside, from a polar cut or from charge that passes between its sides, and it wasn't relaxed. Another termination of this face needn't have one. Such a field tilts a slab's levels, and makes its energy depend on its thickness. So its figures are unreliable, and none is given as a value."], "on_the_method": {"known_error": "None applies, since it gives no value."}}, "run_times": {"this_property": ["The learned potential PET-OMat, first guess at the structure, which DFT may not use (10 atoms): 8 s on 4 vCPUs (Intel Xeon).", "The learned potential PET-OMat, screening and relaxations of candidate slabs, 5 runs (at most 128 atoms): from 49 s (1 face) to 3.8 min (14 faces) on 16 vCPUs, summing to 8.0 min.", "r²SCAN relaxation in a fixed cell (60 atoms, 3 k-points, cell with vacuum, 6 steps): 80 s on 4 vCPUs (Intel Xeon 6975P-C).", "r²SCAN relaxation in a fixed cell (90 atoms, 3 k-points, cell with vacuum, 5 steps): 70 s on 16 vCPUs (AMD EPYC).", "r²SCAN single point, 8 runs: from 14 s (10 atoms, 72 k-points) to 1.7 min (60 atoms, 6 k-points, cell with vacuum) on 4 vCPUs, summing to 4.7 min.", "r²SCAN single point, 18 runs: from 24 s (40 atoms, 15 k-points, cell with vacuum) to 5.8 min (100 atoms, 28 k-points, cell with vacuum) on 16 vCPUs (AMD EPYC), summing to 34 min.", "r²SCAN single point with band energies (90 atoms, 6 k-points, bands at 17 k-points, cell with vacuum): 3.2 min on 16 vCPUs (AMD EPYC).", "r²SCAN single point with band energies, 2 runs (10 atoms, bands at 1 k-point): 8 s (25 k-points) and 10 s (49 k-points) on 4 vCPUs (AMD EPYC).", "HSE06 single point with band energies (10 atoms, 49 k-points, bands at 1 k-point): 74 s on 16 vCPUs (Intel Xeon).", "HSE06 single point (60 atoms, 2 k-points, cell with vacuum): 18 min on 16 vCPUs (AMD EPYC).", "Together these used 18 vCPU-hours.", "These runs were for 8 cuts of its faces together."]}}